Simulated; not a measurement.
{"formula": "KH3Se2O6", "space_group": "Pbcn", "property": "effective masses", "method": {"name": "r²SCAN+rVV10 without spin–orbit coupling or phonons, as the bare bands' conductivity masses, averaged over each edge's carriers at 300 K", "program": "The DFT code and BoltzTraP2 26.3.1", "known_error": "We have no test on bands as narrow as its holes', whose masses depend strongly on the functional, and whose real carriers often hop as small polarons, while in our tests the electrons' masses of 12 semiconductors were 8% off HSE06's."}, "notes": ["The layers lie in the bc plane.", "A carrier's mass is the harmonic mean over directions.", "The distance to the next band is the least at one k-point, among the states within 0.1 eV of the edge.", "The remaining notes are on the crystal's structure and ground state.", "The gap in r²SCAN+rVV10 is typically 20 to 30% too narrow, by our tests."], "values": {"electron_mass_mₑ": 1.4, "electron_masses_by_direction_mₑ": {"along a": 1.1, "along c": 1.4, "along b": 1.8}, "electron_mass_within_layers_mₑ": 1.5, "electron_density_of_states_mass_mₑ": 1.4, "effective_density_of_conduction_states_at_300_K_per_cm3": 4e+19, "conduction_bottom_at": "Γ", "distance_to_the_next_conduction_band_eV": 0.1, "hole_mass_mₑ": 6.6, "hole_masses_by_direction_mₑ": {"along c": 3.7, "along a": 9.8, "along b": 12}, "hole_mass_within_layers_mₑ": 5.6, "hole_density_of_states_mass_mₑ": 8.4, "effective_density_of_valence_states_at_300_K_per_cm3": 6.1e+20, "valence_top_at": "Γ", "distance_to_the_next_valence_band_eV": 0.0}, "structure": {"cell": {"a": 15.927, "b": 6.075, "c": 6.246}, "sites": [["K", "4c", 0, 0.1815, 0.25], ["H", "4c", 0, 0.62, 0.25], ["H", "8d", 0.1751, 0.0649, 0.5356], ["Se", "8d", 0.1505, 0.3208, 0.7971], ["O", "8d", 0.0638, 0.3894, 0.6443], ["O", "8d", 0.1124, 0.1091, 0.9359], ["O", "8d", 0.2103, 0.1889, 0.5973]], "relaxed_in": "r²SCAN+rVV10", "starting_structure": "a calculated one from the Materials Project"}, "ground_state": {"method": "r²SCAN+rVV10", "program": "dft", "energy_above_hull_meV_per_atom": 0, "magnetic_order": "none"}, "run_times": {"this_property": ["r²SCAN+rVV10 single point with band energies, 6 runs (48 atoms, 18 k-points): from 17 s (bands at 27 k-points) to 63 s (bands at 320 k-points) on 16 vCPUs (AMD EPYC), summing to 4.5 min.", "BoltzTraP2, band interpolation and Boltzmann transport (48 atoms, 14 bands, 396 irreducible k-points): 8 s on 4 vCPUs (AMD EPYC).", "Together these used 72 vCPU-minutes."]}}